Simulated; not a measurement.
{"series": "A free film of polar orthorhombic (Pca2₁) ZrO2 with (001) faces, at its crystal's own lattice, with 1 × (OH⁻ added on the polarisation's positive face and H⁺ added on its negative one) in the cell", "what_changes": "the thickness", "about": "These values are gathered from the members' own records, and the series may have further members that aren't given here. A pair of members is compared in the methods that have both. The methods disagree on it if two put it in opposite orders, each by more than any stated margin, and it's otherwise too close to tell if one is within that margin. Signs are counted likewise. A percentage is null where the mean size is within the margin. Agreement between methods doesn't show that they're right.", "quantities": [{"quantity": "the mean surface energy of its two faces, against free H2O at 0 K, in J/m²", "methods_and_checks": ["Single points, in VASP unless another code is named, on r²SCAN+rVV10 structures that the learned potential PET-MAD searched, at 0 K with static nuclei. One-shot HSE06 is HSE06's energy and levels on r²SCAN+rVV10's orbitals, without self-consistency. It hasn't been checked against measurements. A search with twice the effort, from another seed, found a lower form, by over 0.02 J/m², in 3 of 34 films with an ending or moved ions that keep their phase. The largest gain was 0.09 J/m², or 8% of their mean surface energy. The records give the forms so found, but a film with no such start may have missed as much."], "members": [{"member": "2 layers", "note": "A film that we count as having left this phase is 0.01 J/m² lower in r²SCAN+rVV10. Its polar shift is only rough, and can be off by up to 40% of the crystal's. It's taken from its middle cations' bonded anions alone, as the film is too thin or too rearranged for their whole cages.", "r²SCAN+rVV10": 1.291, "r²SCAN": 1.117, "PBEsol": 1.04, "LDA": 1.148, "one-shot HSE06": 1.048, "HSE06": 1.046}, {"member": "3 layers", "note": "The bare film that its change counts from is only metastable, 0.75 J/m² over one that has left the phase, in r²SCAN+rVV10.", "r²SCAN+rVV10": 1.399, "r²SCAN": 1.22, "PBEsol": 1.14, "LDA": 1.243, "one-shot HSE06": 1.159, "HSE06": 1.157}, {"member": "4 layers", "r²SCAN+rVV10": 1.4, "r²SCAN": 1.217, "PBEsol": 1.137, "LDA": 1.243, "one-shot HSE06": 1.159, "HSE06": 1.156}, {"member": "6 layers", "r²SCAN+rVV10": 1.414, "r²SCAN": 1.231, "PBEsol": 1.149, "LDA": 1.253, "one-shot HSE06": 1.176, "HSE06": 1.174}, {"member": "8 layers", "r²SCAN+rVV10": 1.417, "r²SCAN": 1.233, "PBEsol": 1.154, "LDA": 1.262, "one-shot HSE06": 1.182, "HSE06": 1.18}, {"member": "12 layers", "r²SCAN+rVV10": 1.42, "r²SCAN": 1.238, "PBEsol": 1.156, "LDA": 1.264, "one-shot HSE06": 1.192}], "agreement": {"margin": 0.02, "all methods": {"on_each_member's_sign": {"agree": 6, "disagree": 0}, "on_each_pair's_order": {"agree": 5, "disagree": 0, "too_close_to_tell": 10}}, "r²SCAN against r²SCAN+rVV10": {"on_each_member's_sign": {"agree": 6, "disagree": 0}, "on_each_pair's_order": {"agree": 5, "disagree": 0, "too_close_to_tell": 10}, "mean_difference": -0.181, "mean_absolute_difference_as_percent_of_the_mean_size": 13.0, "mean_absolute_difference_in_changes_between_members_as_percent_of_their_mean_size": 8.8}, "PBEsol against r²SCAN+rVV10": {"on_each_member's_sign": {"agree": 6, "disagree": 0}, "on_each_pair's_order": {"agree": 5, "disagree": 0, "too_close_to_tell": 10}, "mean_difference": -0.261, "mean_absolute_difference_as_percent_of_the_mean_size": 18.8, "mean_absolute_difference_in_changes_between_members_as_percent_of_their_mean_size": 11.9}, "LDA against r²SCAN+rVV10": {"on_each_member's_sign": {"agree": 6, "disagree": 0}, "on_each_pair's_order": {"agree": 6, "disagree": 0, "too_close_to_tell": 9}, "mean_difference": -0.155, "mean_absolute_difference_as_percent_of_the_mean_size": 11.1, "mean_absolute_difference_in_changes_between_members_as_percent_of_their_mean_size": 13.5}, "one-shot HSE06 against r²SCAN+rVV10": {"on_each_member's_sign": {"agree": 6, "disagree": 0}, "on_each_pair's_order": {"agree": 6, "disagree": 0, "too_close_to_tell": 9}, "mean_difference": -0.237, "mean_absolute_difference_as_percent_of_the_mean_size": 17.1, "mean_absolute_difference_in_changes_between_members_as_percent_of_their_mean_size": 13.3}, "HSE06 against r²SCAN+rVV10": {"on_each_member's_sign": {"agree": 5, "disagree": 0}, "on_each_pair's_order": {"agree": 4, "disagree": 0, "too_close_to_tell": 6}, "mean_difference": -0.242, "mean_absolute_difference_as_percent_of_the_mean_size": 17.5, "mean_absolute_difference_in_changes_between_members_as_percent_of_their_mean_size": 7.5}}}, {"quantity": "the film's energy over the compound's usual crystal, against free H2O at 0 K, in meV per cation", "methods_and_checks": ["Single points, in VASP unless another code is named, on r²SCAN+rVV10 structures that the learned potential PET-MAD searched, at 0 K with static nuclei. One-shot HSE06 is HSE06's energy and levels on r²SCAN+rVV10's orbitals, without self-consistency. It hasn't been checked against measurements. A search with twice the effort, from another seed, found a lower form, by over 0.02 J/m², in 3 of 34 films with an ending or moved ions that keep their phase. The largest gain was 0.09 J/m², or 8% of their mean surface energy. The records give the forms so found, but a film with no such start may have missed as much."], "members": [{"member": "2 layers", "note": "A film that we count as having left this phase is 0.01 J/m² lower in r²SCAN+rVV10. Its polar shift is only rough, and can be off by up to 40% of the crystal's. It's taken from its middle cations' bonded anions alone, as the film is too thin or too rearranged for their whole cages.", "r²SCAN+rVV10": 1110.3, "r²SCAN": 980.7, "PBEsol": 919.0, "LDA": 996.2, "one-shot HSE06": 935.1, "HSE06": 933.7}, {"member": "3 layers", "note": "The bare film that its change counts from is only metastable, 0.75 J/m² over one that has left the phase, in r²SCAN+rVV10.", "r²SCAN+rVV10": 811.8, "r²SCAN": 727.4, "PBEsol": 685.2, "LDA": 730.4, "one-shot HSE06": 706.2, "HSE06": 705.2}, {"member": "4 layers", "r²SCAN+rVV10": 617.7, "r²SCAN": 557.0, "PBEsol": 526.1, "LDA": 557.7, "one-shot HSE06": 545.0, "HSE06": 544.3}, {"member": "6 layers", "r²SCAN+rVV10": 427.4, "r²SCAN": 391.9, "PBEsol": 371.4, "LDA": 388.1, "one-shot HSE06": 388.9, "HSE06": 388.7}, {"member": "8 layers", "r²SCAN+rVV10": 329.9, "r²SCAN": 306.8, "PBEsol": 292.5, "LDA": 303.0, "one-shot HSE06": 308.6, "HSE06": 308.4}, {"member": "12 layers", "r²SCAN+rVV10": 231.9, "r²SCAN": 221.8, "PBEsol": 212.8, "LDA": 215.6, "one-shot HSE06": 227.8}], "agreement": {"margin": 3.0, "all methods": {"on_each_member's_sign": {"agree": 6, "disagree": 0}, "on_each_pair's_order": {"agree": 15, "disagree": 0}}, "r²SCAN against r²SCAN+rVV10": {"on_each_member's_sign": {"agree": 6, "disagree": 0}, "on_each_pair's_order": {"agree": 15, "disagree": 0}, "mean_difference": -57.2, "mean_absolute_difference_as_percent_of_the_mean_size": 9.7, "mean_absolute_difference_in_changes_between_members_as_percent_of_their_mean_size": 13.4}, "PBEsol against r²SCAN+rVV10": {"on_each_member's_sign": {"agree": 6, "disagree": 0}, "on_each_pair's_order": {"agree": 15, "disagree": 0}, "mean_difference": -87.0, "mean_absolute_difference_as_percent_of_the_mean_size": 14.8, "mean_absolute_difference_in_changes_between_members_as_percent_of_their_mean_size": 19.3}, "LDA against r²SCAN+rVV10": {"on_each_member's_sign": {"agree": 6, "disagree": 0}, "on_each_pair's_order": {"agree": 15, "disagree": 0}, "mean_difference": -56.3, "mean_absolute_difference_as_percent_of_the_mean_size": 9.6, "mean_absolute_difference_in_changes_between_members_as_percent_of_their_mean_size": 11.2}, "one-shot HSE06 against r²SCAN+rVV10": {"on_each_member's_sign": {"agree": 6, "disagree": 0}, "on_each_pair's_order": {"agree": 15, "disagree": 0}, "mean_difference": -69.6, "mean_absolute_difference_as_percent_of_the_mean_size": 11.8, "mean_absolute_difference_in_changes_between_members_as_percent_of_their_mean_size": 19.0}, "HSE06 against r²SCAN+rVV10": {"on_each_member's_sign": {"agree": 5, "disagree": 0}, "on_each_pair's_order": {"agree": 10, "disagree": 0}, "mean_difference": -83.4, "mean_absolute_difference_as_percent_of_the_mean_size": 12.6, "mean_absolute_difference_in_changes_between_members_as_percent_of_their_mean_size": 19.4}}}, {"quantity": "the film's gap, in eV", "methods_and_checks": ["Single points, in VASP unless another code is named, on r²SCAN+rVV10 structures that the learned potential PET-MAD searched, at 0 K with static nuclei. One-shot HSE06 is HSE06's energy and levels on r²SCAN+rVV10's orbitals, without self-consistency. The crystals' ionisation energies in HSE06, one-shot or self-consistent, against 9 from photoemission on oxides and GaN: 7% off on average (our mark is 10%), and 3 are too large in size; the changes between them are 71% off (mark 50%), and 24 of 27 go the right way. This missed our marks. A search with twice the effort, from another seed, found a lower form, by over 0.02 J/m², in 3 of 34 films with an ending or moved ions that keep their phase. The largest gain was 0.09 J/m², or 8% of their mean surface energy. The records give the forms so found, but a film with no such start may have missed as much. With hydrogen on the faces, the levels depend on which of several nearly tied arrangements is lowest. In 33 of our first 94 watered films with several forms, those within 0.1 eV of each other differed by over 0.5 eV in the vacuum's step, and by up to 1.9 eV, or 30% of an ionisation energy. One-shot gaps are wider than self-consistent ones by 10% in TiO2, 32% in CeO2, and within 5% of them in our other compounds that had both."], "members": [{"member": "2 layers", "note": "A film that we count as having left this phase is 0.01 J/m² lower in r²SCAN+rVV10. Its polar shift is only rough, and can be off by up to 40% of the crystal's. It's taken from its middle cations' bonded anions alone, as the film is too thin or too rearranged for their whole cages.", "r²SCAN+rVV10": 3.94, "one-shot HSE06": 5.2, "HSE06": 5.09}, {"member": "3 layers", "note": "The bare film that its change counts from is only metastable, 0.75 J/m² over one that has left the phase, in r²SCAN+rVV10.", "r²SCAN+rVV10": 3.51, "one-shot HSE06": 4.76, "HSE06": 4.66}, {"member": "4 layers", "r²SCAN+rVV10": 3.59, "one-shot HSE06": 4.85, "HSE06": 4.76}, {"member": "6 layers", "r²SCAN+rVV10": 3.63, "one-shot HSE06": 4.89, "HSE06": 4.85}, {"member": "8 layers", "r²SCAN+rVV10": 3.78, "one-shot HSE06": 5.03, "HSE06": 5.05}, {"member": "12 layers", "r²SCAN+rVV10": 4.02, "one-shot HSE06": 5.21}], "agreement": {"margin": 0.05, "all methods": {"on_each_member's_sign": {"agree": 6, "disagree": 0}, "on_each_pair's_order": {"agree": 12, "disagree": 0, "too_close_to_tell": 3}}, "one-shot HSE06 against r²SCAN+rVV10": {"on_each_member's_sign": {"agree": 6, "disagree": 0}, "on_each_pair's_order": {"agree": 13, "disagree": 0, "too_close_to_tell": 2}, "mean_difference": 1.25, "mean_absolute_difference_as_percent_of_the_mean_size": 33.2, "mean_absolute_difference_in_changes_between_members_as_percent_of_their_mean_size": 10.4}, "HSE06 against r²SCAN+rVV10": {"on_each_member's_sign": {"agree": 5, "disagree": 0}, "on_each_pair's_order": {"agree": 8, "disagree": 0, "too_close_to_tell": 2}, "mean_difference": 1.19, "mean_absolute_difference_as_percent_of_the_mean_size": 32.3, "mean_absolute_difference_in_changes_between_members_as_percent_of_their_mean_size": 29.5}}}, {"quantity": "the crystal's ionisation energy through the film's faces, as their mean, in eV", "methods_and_checks": ["Single points, in VASP unless another code is named, on r²SCAN+rVV10 structures that the learned potential PET-MAD searched, at 0 K with static nuclei. One-shot HSE06 is HSE06's energy and levels on r²SCAN+rVV10's orbitals, without self-consistency. The crystals' ionisation energies in HSE06, one-shot or self-consistent, against 9 from photoemission on oxides and GaN: 7% off on average (our mark is 10%), and 3 are too large in size; the changes between them are 71% off (mark 50%), and 24 of 27 go the right way. This missed our marks. A search with twice the effort, from another seed, found a lower form, by over 0.02 J/m², in 3 of 34 films with an ending or moved ions that keep their phase. The largest gain was 0.09 J/m², or 8% of their mean surface energy. The records give the forms so found, but a film with no such start may have missed as much. With hydrogen on the faces, the levels depend on which of several nearly tied arrangements is lowest. In 33 of our first 94 watered films with several forms, those within 0.1 eV of each other differed by over 0.5 eV in the vacuum's step, and by up to 1.9 eV, or 30% of an ionisation energy. One-shot gaps are wider than self-consistent ones by 10% in TiO2, 32% in CeO2, and within 5% of them in our other compounds that had both."], "members": [{"member": "2 layers", "note": "A film that we count as having left this phase is 0.01 J/m² lower in r²SCAN+rVV10. Its polar shift is only rough, and can be off by up to 40% of the crystal's. It's taken from its middle cations' bonded anions alone, as the film is too thin or too rearranged for their whole cages.", "r²SCAN+rVV10": 6.77, "one-shot HSE06": 7.52, "HSE06": 7.52}, {"member": "3 layers", "note": "The bare film that its change counts from is only metastable, 0.75 J/m² over one that has left the phase, in r²SCAN+rVV10.", "r²SCAN+rVV10": 7.01, "one-shot HSE06": 7.76, "HSE06": 7.74}, {"member": "4 layers", "r²SCAN+rVV10": 6.92, "one-shot HSE06": 7.66, "HSE06": 7.64}, {"member": "6 layers", "r²SCAN+rVV10": 6.79, "one-shot HSE06": 7.54, "HSE06": 7.5}, {"member": "8 layers", "r²SCAN+rVV10": 6.76, "one-shot HSE06": 7.51, "HSE06": 7.47}, {"member": "12 layers", "r²SCAN+rVV10": 6.72, "one-shot HSE06": 7.47}], "agreement": {"margin": 0.05, "all methods": {"on_each_member's_sign": {"agree": 6, "disagree": 0}, "on_each_pair's_order": {"agree": 10, "disagree": 0, "too_close_to_tell": 5}}, "one-shot HSE06 against r²SCAN+rVV10": {"on_each_member's_sign": {"agree": 6, "disagree": 0}, "on_each_pair's_order": {"agree": 10, "disagree": 0, "too_close_to_tell": 5}, "mean_difference": 0.748, "mean_absolute_difference_as_percent_of_the_mean_size": 11.0, "mean_absolute_difference_in_changes_between_members_as_percent_of_their_mean_size": 2.6}, "HSE06 against r²SCAN+rVV10": {"on_each_member's_sign": {"agree": 5, "disagree": 0}, "on_each_pair's_order": {"agree": 7, "disagree": 0, "too_close_to_tell": 3}, "mean_difference": 0.724, "mean_absolute_difference_as_percent_of_the_mean_size": 10.6, "mean_absolute_difference_in_changes_between_members_as_percent_of_their_mean_size": 15.4}}}, {"quantity": "the mean surface stress, in N/m", "methods_and_checks": ["Single points, in VASP unless another code is named, on r²SCAN+rVV10 structures that the learned potential PET-MAD searched, at 0 K with static nuclei. One-shot HSE06 is HSE06's energy and levels on r²SCAN+rVV10's orbitals, without self-consistency. It hasn't been checked against measurements. A search with twice the effort, from another seed, found a lower form, by over 0.02 J/m², in 3 of 34 films with an ending or moved ions that keep their phase. The largest gain was 0.09 J/m², or 8% of their mean surface energy. The records give the forms so found, but a film with no such start may have missed as much."], "members": [{"member": "2 layers", "note": "A film that we count as having left this phase is 0.01 J/m² lower in r²SCAN+rVV10. Its polar shift is only rough, and can be off by up to 40% of the crystal's. It's taken from its middle cations' bonded anions alone, as the film is too thin or too rearranged for their whole cages.", "r²SCAN+rVV10": 0.26}, {"member": "3 layers", "note": "The bare film that its change counts from is only metastable, 0.75 J/m² over one that has left the phase, in r²SCAN+rVV10.", "r²SCAN+rVV10": 0.56}, {"member": "4 layers", "r²SCAN+rVV10": 0.65}, {"member": "6 layers", "r²SCAN+rVV10": 0.79}, {"member": "8 layers", "r²SCAN+rVV10": 1.01}, {"member": "12 layers", "r²SCAN+rVV10": 1.16}]}, {"quantity": "the vacuum's level beside the polarisation's negative face, over that beside its positive one, in eV", "methods_and_checks": ["Single points, in VASP unless another code is named, on r²SCAN+rVV10 structures that the learned potential PET-MAD searched, at 0 K with static nuclei. One-shot HSE06 is HSE06's energy and levels on r²SCAN+rVV10's orbitals, without self-consistency. It hasn't been checked against measurements. A search with twice the effort, from another seed, found a lower form, by over 0.02 J/m², in 3 of 34 films with an ending or moved ions that keep their phase. The largest gain was 0.09 J/m², or 8% of their mean surface energy. The records give the forms so found, but a film with no such start may have missed as much. With hydrogen on the faces, the levels depend on which of several nearly tied arrangements is lowest. In 33 of our first 94 watered films with several forms, those within 0.1 eV of each other differed by over 0.5 eV in the vacuum's step, and by up to 1.9 eV, or 30% of an ionisation energy."], "members": [{"member": "2 layers", "note": "A film that we count as having left this phase is 0.01 J/m² lower in r²SCAN+rVV10. Its polar shift is only rough, and can be off by up to 40% of the crystal's. It's taken from its middle cations' bonded anions alone, as the film is too thin or too rearranged for their whole cages.", "r²SCAN+rVV10": -0.29, "r²SCAN": -0.28, "PBEsol": -0.32, "LDA": -0.34}, {"member": "3 layers", "note": "The bare film that its change counts from is only metastable, 0.75 J/m² over one that has left the phase, in r²SCAN+rVV10.", "r²SCAN+rVV10": 0.25, "r²SCAN": 0.25, "PBEsol": 0.19, "LDA": 0.18}, {"member": "4 layers", "r²SCAN+rVV10": 0.07, "r²SCAN": 0.07, "PBEsol": 0.03, "LDA": 0.02}, {"member": "6 layers", "r²SCAN+rVV10": 0.04, "r²SCAN": 0.04, "PBEsol": 0.01, "LDA": 0.01}, {"member": "8 layers", "r²SCAN+rVV10": -0.11, "r²SCAN": -0.12, "PBEsol": -0.12, "LDA": -0.12}, {"member": "12 layers", "r²SCAN+rVV10": -0.34, "r²SCAN": -0.35, "PBEsol": -0.31, "LDA": -0.3}], "agreement": {"margin": 0.05, "all methods": {"on_each_member's_sign": {"agree": 4, "disagree": 0, "too_close_to_tell": 2}, "on_each_pair's_order": {"agree": 13, "disagree": 0, "too_close_to_tell": 2}}, "r²SCAN against r²SCAN+rVV10": {"on_each_member's_sign": {"agree": 5, "disagree": 0, "too_close_to_tell": 1}, "on_each_pair's_order": {"agree": 13, "disagree": 0, "too_close_to_tell": 2}, "mean_difference": -0.00167, "mean_absolute_difference_as_percent_of_the_mean_size": 2.7, "mean_absolute_difference_in_changes_between_members_as_percent_of_their_mean_size": 3.1}, "PBEsol against r²SCAN+rVV10": {"on_each_member's_sign": {"agree": 4, "disagree": 0, "too_close_to_tell": 2}, "on_each_pair's_order": {"agree": 13, "disagree": 0, "too_close_to_tell": 2}, "mean_difference": -0.0233, "mean_absolute_difference_as_percent_of_the_mean_size": 18.2, "mean_absolute_difference_in_changes_between_members_as_percent_of_their_mean_size": 12.9}, "LDA against r²SCAN+rVV10": {"on_each_member's_sign": {"agree": 4, "disagree": 0, "too_close_to_tell": 2}, "on_each_pair's_order": {"agree": 13, "disagree": 0, "too_close_to_tell": 2}, "mean_difference": -0.0283, "mean_absolute_difference_as_percent_of_the_mean_size": 22.7, "mean_absolute_difference_in_changes_between_members_as_percent_of_their_mean_size": 16.5}}}, {"quantity": "the polar shift in the film's middle, as a percentage of the crystal's", "methods_and_checks": ["Single points, in VASP unless another code is named, on r²SCAN+rVV10 structures that the learned potential PET-MAD searched, at 0 K with static nuclei. One-shot HSE06 is HSE06's energy and levels on r²SCAN+rVV10's orbitals, without self-consistency. It hasn't been checked against measurements. A search with twice the effort, from another seed, found a lower form, by over 0.02 J/m², in 3 of 34 films with an ending or moved ions that keep their phase. The largest gain was 0.09 J/m², or 8% of their mean surface energy. The records give the forms so found, but a film with no such start may have missed as much. With hydrogen on the faces, the levels depend on which of several nearly tied arrangements is lowest. In 33 of our first 94 watered films with several forms, those within 0.1 eV of each other differed by over 0.5 eV in the vacuum's step, and by up to 1.9 eV, or 30% of an ionisation energy."], "members": [{"member": "2 layers", "note": "A film that we count as having left this phase is 0.01 J/m² lower in r²SCAN+rVV10. Its polar shift is only rough, and can be off by up to 40% of the crystal's. It's taken from its middle cations' bonded anions alone, as the film is too thin or too rearranged for their whole cages."}, {"member": "3 layers", "note": "The bare film that its change counts from is only metastable, 0.75 J/m² over one that has left the phase, in r²SCAN+rVV10.", "r²SCAN+rVV10": 114.0}, {"member": "4 layers", "r²SCAN+rVV10": 114.0}, {"member": "6 layers", "r²SCAN+rVV10": 111.0}, {"member": "8 layers", "r²SCAN+rVV10": 110.0}, {"member": "12 layers", "r²SCAN+rVV10": 108.0}]}]}